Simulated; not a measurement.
{"formula": "Ti3SnO8", "space_group": "P2", "property": "quasiparticle band gap", "method": {"name": "G₀W₀ from r²SCAN with the DFT code's correction for the incomplete basis, without phonons or spin–orbit coupling, but for the values that name the coupling", "program": "The DFT code, with the basis correction from", "known_error": "In our tests on 28 compounds of Ti, V or Cr, G₀W₀ from r²SCAN with the basis correction and the self-energy's diagonal alone missed 9 measured band gaps by 0.3 eV on average (by 6% in the median) and by 0.9 at worst, and was too wide in 7 and too narrow in 2. It lay from 0.27 eV below to 2.61 eV above the 19 measured optical gaps, which excitons can lower, and differed from them by 32% in the median. Spin–orbit coupling was included in 24 of those tests."}, "notes": ["For the gap with spin–orbit coupling, each band edge is moved as the coupling moves it in r²SCAN.", "Excitons absorb light below this gap: by some tens of meV in a covalent semiconductor, by up to several tenths of an eV in an oxide, and by 1 to 4 eV where molecular ions or separate groups, such as NO₂⁻ or VO₄³⁻, hold them.", "Coordinates of k are in the reciprocal axes of the conventional cell."], "structure": {"cell": {"a": 4.599, "b": 5.589, "c": 4.97, "beta": 90.49}, "sites": [["Ti", "1a", 0, 0, 0], ["Ti", "1b", 0, 0.658, 0.5], ["Ti", "1c", 0.5, 0.5131, 0], ["Sn", "1d", 0.5, 0.1578, 0.5], ["O", "2e", 0.2188, 0.9296, 0.6772], ["O", "2e", 0.2324, 0.7054, 0.175], ["O", "2e", 0.2651, 0.2091, 0.155], ["O", "2e", 0.2694, 0.4453, 0.6739]], "relaxed_in": "r²SCAN", "starting_structure": "a calculated one from the Alexandria database"}, "values": {"band_gap_eV": 3.99, "gap_type": "indirect", "valence_top_at": "Γ", "conduction_bottom_at": "zone-boundary point k = (0, 0, 0.5)", "least_direct_gap_eV": 4.2, "least_direct_gap_at": "zone-boundary point k = (0, 0, 0.5)", "numerical_error_eV": 0.25, "quasiparticle_weight_at_valence_top": 0.74, "quasiparticle_weight_at_conduction_bottom": 0.75, "gap_between_the_same_states_in_r²SCAN_eV": 2.85, "gap_between_the_same_states_with_bare_exchange_eV": null, "band_gap_with_spin_orbit_eV": 4.0, "least_direct_gap_with_spin_orbit_eV": 4.2}, "ground_state": {"method": "r²SCAN", "program": "dft", "energy_above_hull_meV_per_atom": 23, "band_gap_eV": 2.85, "band_gap_with_spin_orbit_eV": 2.85, "magnetic_order": "none"}, "notes_on_the_results": {"notes": ["On 54 k-points, with the screening and the empty bands cut off at 100 eV, G₀W₀'s gap is an unconverged 4.02 eV between the final edge states. Extrapolating the mesh, from 32 and 54 points, changes that by +0.01 eV. The DFT code's own correction for the incomplete basis, taken from two further runs on that finer mesh, one without it and one with it and with the program's own choice of bands and screening cutoff, changes it by −0.03 eV. An edge lies between the mesh's points, where the correction is interpolated. The numerical error is about ±0.25 eV, mostly from the basis. The basis's share of that error isn't measured for this crystal, but is taken as 40% of the correction, and at least 0.25 eV.", "An edge lies at a k-point that only the coarser mesh has, so the gap with bare exchange isn't given.", "The compact d levels of Ti converge very slowly with the basis in GW, so where they form a band edge, the gap rests on the DFT code's correction for that basis, and may be off by a few tenths of an eV. Its accuracy isn't established for Ti, where the error may be larger.", "Spin–orbit coupling changes r²SCAN's gap by under 0.02 eV.", "As is usual, this G₀W₀ takes only the self-energy's diagonal, and linearises the quasiparticle equation. The weights Z are from the runs without the basis correction.", "The DFT code gives the quasiparticle levels and their correction for the basis, and our own scripts extrapolate them in k-points and interpolate them onto a denser mesh of k-points."]}, "run_times": {"this_property": ["G₀W₀@r²SCAN quasiparticle energies with their ground state (12 atoms, 32 k-points, 339 bands, 100 eV screening cutoff): 39 s on 4 vCPUs (AMD EPYC).", "G₀W₀@r²SCAN quasiparticle energies with their ground state (12 atoms, 54 k-points, 339 bands, 100 eV screening cutoff): 25 s on 16 vCPUs (AMD EPYC).", "r²SCAN single point with band energies (12 atoms, 72 k-points, bands at 26 k-points): 7 s on 4 vCPUs (AMD EPYC 9R45).", "G₀W₀@r²SCAN quasiparticle energies without the basis correction, with their ground state (12 atoms, 54 k-points, 339 bands, 100 eV screening cutoff): 4.5 min on 4 vCPUs (Intel Xeon).", "G₀W₀@r²SCAN quasiparticle energies with the basis correction, with their ground state (12 atoms, 54 k-points, 259 bands, 100 eV screening cutoff): 5.3 min on 4 vCPUs (Intel Xeon).", "r²SCAN+SOC single point with band energies (12 atoms, 72 k-points, with a search for the band edges over many further k-points): 3 s on one H100 GPU.", "Together these used 49 vCPU-minutes and 3 s of an H100."]}}